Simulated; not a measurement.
{"formula": "V3S", "space_group": "P4_2/nbc", "property": "Raman spectrum", "method": {"name": "harmonic modes at Γ, from force constants by perturbation theory in r²SCAN", "program": "The DFT code, with our own scripts for the modes and their symmetries", "known_error": "In our tests on 8 metals, half of 23 measured Raman lines were met within 2.1%, but three were 13 to 15% off."}, "notes": ["Only a few kinds of bond are examined in naming a mode's motion, so it may also stretch others.", "The lines' areas aren't calculated.", "The k-points can move a metal's low modes far: in our tests a denser mesh raised one by half in one metal, and made a large imaginary one real in another."], "caution": "Some of these results are doubtful; see the notes after them.", "values": {"lines_allowed_by_symmetry": 28, "strongest_line_cm-1": null, "strongest_line_percent_of_area": null, "strongest_line_efficiency_1e-9_per_cm_per_sr": null, "total_efficiency_1e-9_per_cm_per_sr": null, "lines": [{"frequency_cm-1": 147, "symmetry": "Eg", "kinetic_energy_and_motion": "V 83%, S 17%"}, {"frequency_cm-1": 157, "symmetry": "B2g", "kinetic_energy_and_motion": "V 70%, S 30%"}, {"frequency_cm-1": 158, "symmetry": "Eg", "kinetic_energy_and_motion": "V 73%, S 27%"}, {"frequency_cm-1": 181, "symmetry": "Eg", "kinetic_energy_and_motion": "V 98%"}, {"frequency_cm-1": 182, "symmetry": "B1g", "kinetic_energy_and_motion": "V 78%, S 22%"}, {"frequency_cm-1": 198, "symmetry": "Eg", "kinetic_energy_and_motion": "V 77%, S 23%"}, {"frequency_cm-1": 202, "symmetry": "B1g", "kinetic_energy_and_motion": "V 89%"}, {"frequency_cm-1": 202, "symmetry": "B2g", "kinetic_energy_and_motion": "V 79%, S 21%"}, {"frequency_cm-1": 205, "symmetry": "A1g", "kinetic_energy_and_motion": "V 98%"}, {"frequency_cm-1": 221, "symmetry": "Eg", "kinetic_energy_and_motion": "V 92%"}, {"frequency_cm-1": 231, "symmetry": "Eg", "kinetic_energy_and_motion": "V 93%"}, {"frequency_cm-1": 251, "symmetry": "B2g", "kinetic_energy_and_motion": "V 97%"}, {"frequency_cm-1": 253, "symmetry": "Eg", "kinetic_energy_and_motion": "V 89%"}, {"frequency_cm-1": 263, "symmetry": "Eg", "kinetic_energy_and_motion": "V 92%"}, {"frequency_cm-1": 274, "symmetry": "A1g", "kinetic_energy_and_motion": "V 97%"}, {"frequency_cm-1": 277, "symmetry": "B1g", "kinetic_energy_and_motion": "V 95%"}, {"frequency_cm-1": 278, "symmetry": "B2g", "kinetic_energy_and_motion": "V 86%"}, {"frequency_cm-1": 293, "symmetry": "Eg", "kinetic_energy_and_motion": "V 88%"}, {"frequency_cm-1": 295, "symmetry": "B1g", "kinetic_energy_and_motion": "V 99%"}, {"frequency_cm-1": 316, "symmetry": "B1g", "kinetic_energy_and_motion": "V 97%"}, {"frequency_cm-1": 317, "symmetry": "A1g", "kinetic_energy_and_motion": "V 99%"}, {"frequency_cm-1": 318, "symmetry": "B2g", "kinetic_energy_and_motion": "S 55%, V 45%; stretches V–S"}, {"frequency_cm-1": 334, "symmetry": "Eg", "kinetic_energy_and_motion": "V 51%, S 49%; stretches V–S"}, {"frequency_cm-1": 392, "symmetry": "A1g", "kinetic_energy_and_motion": "S 94%; stretches V–S"}, {"frequency_cm-1": 423, "symmetry": "B2g", "kinetic_energy_and_motion": "S 77%, V 23%; stretches V–S"}, {"frequency_cm-1": 428, "symmetry": "Eg", "kinetic_energy_and_motion": "S 68%, V 32%; stretches V–S"}, {"frequency_cm-1": 434, "symmetry": "B1g", "kinetic_energy_and_motion": "S 59%, V 41%; stretches V–S"}, {"frequency_cm-1": 446, "symmetry": "Eg", "kinetic_energy_and_motion": "S 67%, V 33%; stretches V–S"}], "optical_modes_by_where_symmetry_allows_them": {"Raman": "4A1g + 6B1g + 6B2g + 12Eg", "infrared": "7A2u + 11Eu", "neither Raman nor infrared": "4A1u + 8A2g + 6B1u + 6B2u"}}, "structure": {"origin_choice": 2, "cell": {"a": 9.277, "c": 4.624}, "sites": [["V", "8h", 0.6026, 0.25, 0], ["V", "8j", 0.0471, 0.0471, 0.25], ["V", "8j", 0.6603, 0.6603, 0.25], ["S", "8i", 0.541, 0.25, 0.5]], "relaxed_in": "r²SCAN", "starting_structure": "a calculated one from the Materials Project"}, "ground_state": {"method": "r²SCAN", "program": "dft", "energy_above_hull_meV_per_atom": 32, "magnetic_order": "none"}, "notes_on_the_results": {"notes": ["In r²SCAN the crystal has no gap, so any laser would be in resonance.", "A separate calculation of its harmonic spectrum, by frozen waves, found no imaginary mode at its own wavevectors."]}, "run_times": {"this_property": ["r²SCAN DFPT Γ-point phonons with their ground state (32 atoms, 216 k-points): 2.3 h on 16 vCPUs (AMD EPYC)."]}}